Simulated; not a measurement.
{"step": "RhCp(CO)2* → RhCp(CO)* + CO*", "abbreviations": {"Cp": "cyclopentadienyl, C5H5"}, "face": "Rh(211)", "about": "Part of a network of reactions for the thermal atomic layer deposition of Rh on itself. The slab was cut from the crystal at rev-vdW-DF2's lattice (a = 3.811 Å), and is 8.4 Å thick, with its lowest 50% of atoms held. It has (111) terraces three atoms wide, between (100) steps. In rev-vdW-DF2's tests of this slab with Cl, CO and an adatom, a finer k-mesh than the energies' moved an energy of adsorption by up to 0.02 eV (1.3%), a wider cell (where the site was the same) by 0.006 eV (0.4%), and more held layers by 0.03 eV (1.7%), where the percentages are of those energies' mean size. The clean slab has no moment in rev-vdW-DF2, but r²SCAN+rVV10 has a magnetic state that is 2 meV an atom lower, which isn't used.", "method": "Plane-wave PAW DFT in our DFT code. rev-vdW-DF2 made the structures and vibrations, from starts that learned potentials proposed, and r²SCAN+rVV10, optB88-vdW and RPBE are single points on those structures. optB88-vdW is close kin to rev-vdW-DF2, so their agreement shows little, and RPBE has no dispersion, so it binds large fragments too weakly. A star marks what is adsorbed. Each fragment is alone in its cell on a clean face, where a film that grows is crowded and rough. Energies are electronic, with no zero-point energy unless they say so. The slab is Rh120, with its lowest 60 atoms held, in a cell of 1.78 nm² by 25 Å, with a dipole correction. Its k-mesh is 2×2 shifted for structures and 2×2 shifted for energies, which are extrapolated from a Gaussian smearing of 0.2 eV. Each energy had a search for lower electronic states. rev-vdW-DF2's also tested for a magnet, and the other methods have spin only where it found one. Wavenumbers are with the slab held still, so by the reduced mass the stretch of a bond to one of its atoms is too low, by up to about half where that atom is much the lighter. Reactants and products are each at their lowest found, and apart, from runs that aren't among those timed here. For a metal complex that any cycle doses, a whole silane, H2, O2, O3 and N2O, that is only among the forms in which it lands from the gas. Free molecules and solids were relaxed in rev-vdW-DF2 too, in cells and meshes of their own, and each method has one cutoff for them and the slab. Atoms count as bonded within 1.22 times the sum of their covalent radii plus 0.1 Å, and hollows of different stacking aren't told apart.", "search": "The learned potential PET-MAD began 18 scans and 40 guesses with the bonds half made, and refined the lowest, which it also tried at 24 other places. Another learned potential climbed from 32 copies of the lowest tops. A second search began from a low pose of RhCp(CO)2* that DFT had relaxed, and DFT also tried pulling that apart. DFT tried 3 of the lowest paths, and a lower one may exist. Moves between sites and conformers are taken to be faster than the step. One calculator jumped between all these structures, which is the likely cause of any warning on its trajectory's energy.", "known_errors": ["Against 15 barriers of small molecules on Ru, Rh, Ir and NiAl, derived from measurements (three are those of functionals that match molecular beams, one of them RPBE), the mean absolute error was 0.41 eV (46% of the mean size) in rev-vdW-DF2, 0.50 (55%) in r²SCAN+rVV10, 0.35 (39%) in optB88-vdW and 0.16 (18%) in RPBE. On average rev-vdW-DF2 put the 7 from the gas 0.56 eV (77%) too low, the 5 splittings on the surface 0.29 eV (31%) too low and the 3 recombinations 0.28 eV (22%) too high. In rev-vdW-DF2, 29 differences between them of over 0.2 eV (0.87 on average) were 58% off, and 86% had the right sign. So rev-vdW-DF2 missed our pass mark (0.2 eV and 25%, with differences under 50% off and 85% right in sign). RPBE met it. Trends between faces are barely tested. No measured case had a halogen, a precursor or a large ligand, or was on Mo or a silicide.", "In all 26 whole reactions that were checked against tabulated enthalpies (of metal halides, carbonyls and RuO₄), all four methods put the way from the gaseous precursor to the film too far uphill, by a mean 1.6 to 1.9 eV a molecule (47% to 57% of the mean size). Their spread doesn't show this error, and how it's shared among the steps is unknown.", "A random 162 steps were searched again on PET-MAD alone, about three times as hard and from another seed. In rev-vdW-DF2 its top was over 0.1 eV lower (about 14% of a typical barrier) in 24, and that much higher in 11. Only 10 of the lower ones were converged saddles that lead to the products, and those were at most 0.5 eV lower.", "As a test of the program alone, VASP made r²SCAN+rVV10 single points on the same structures for 1099 steps of smaller fragments without spin. Its barriers differed from our DFT code's by a mean 0.004 eV (0.6% of their mean size), and by at most 0.03."], "outcome": "The top is a saddle that was converged on DFT's forces, with a negative curvature along its mode. DFT relaxations from its two sides gave the structures before and after it. Those could stop at 0.05 eV/Å, so either may be a shelf and no true minimum.", "top_above_the_reactants_eV": {"rev-vdW-DF2": 0.18, "r²SCAN+rVV10": 0.18, "optB88-vdW": 0.16, "RPBE": 0.13, "range": "0.05 eV, 31% of their mean size (0.02 eV without RPBE)"}, "top_above_the_free_molecule_eV": {"rev-vdW-DF2": -4.62, "r²SCAN+rVV10": -5.2, "optB88-vdW": -4.48, "RPBE": -2.45, "range": "2.75 eV, 66% of their mean size (0.72 eV without RPBE)", "signs": "agree"}, "reaction_energy_eV": {"rev-vdW-DF2": -0.29, "r²SCAN+rVV10": -0.33, "optB88-vdW": -0.32, "RPBE": -0.39, "range": "0.10 eV, 30% of their mean size (0.04 eV without RPBE)", "signs": "agree"}, "rates": {"about": "By transition-state theory, at kT/h over the highest in free energy of the top and the two sides, with no tunnelling, diffusion or count of equivalent paths. Where two fragments meet, a constant is per site, and is to be multiplied by both coverages. The adsorbate's atoms vibrate harmonically on a rigid slab, with imaginary modes and those under 50 cm⁻¹ raised to that, which understates the entropy of what is loosely bound.", "°C": [200, 300, 400], "forward": {"rev-vdW-DF2_zero_point_change_to_the_top_eV": -0.01, "rev-vdW-DF2_prefactor_over_the_top_at_300_°C_per_s": "7.7e+12", "log10_rate_constant_per_s": {"rev-vdW-DF2": [11.1, 11.4, 11.7], "r²SCAN+rVV10": [11.1, 11.4, 11.7], "optB88-vdW": [11.3, 11.6, 11.8], "RPBE": [11.6, 11.9, 12.1], "range": [0.5, 0.5, 0.4], "range_without_RPBE": [0.2, 0.2, 0.1]}}, "backward": {"rev-vdW-DF2_zero_point_change_to_the_top_eV": -0.05, "rev-vdW-DF2_prefactor_over_the_top_at_300_°C_per_s": "5.4e+12", "log10_rate_constant_per_s": {"rev-vdW-DF2": [8.2, 9.1, 9.6], "r²SCAN+rVV10": [7.8, 8.7, 9.3], "optB88-vdW": [8.1, 8.9, 9.5], "RPBE": [7.7, 8.6, 9.2], "range": [0.5, 0.5, 0.4], "range_without_RPBE": [0.4, 0.4, 0.3]}}, "from_the_gas": {"about": "Of an ideal gas that is trapped at every collision, and then either leaves or takes this step, on 15 sites a nm².", "collisions_per_site_and_s_at_10_Pa": [5400.0, 4900.0, 4500.0], "log10_chance_per_collision": {"rev-vdW-DF2": [0.0, 0.0, 0.0], "r²SCAN+rVV10": [0.0, 0.0, 0.0], "optB88-vdW": [0.0, 0.0, 0.0], "RPBE": [0.0, 0.0, 0.0], "range": [0.0, 0.0, 0.0], "range_without_RPBE": [0.0, 0.0, 0.0]}}}, "in_rev-vdW-DF2": {"apart": {"RhCp(CO)2*": "Rh to 5 Rh; C to 1 Rh (×7)", "RhCp(CO)*": "Rh to 5 Rh; C to 1 Rh (×5)", "CO*": "C to 2 Rh"}, "along_the_path": {"before": {"eV_against_the_top_on_the_structures_mesh": -0.18, "parting_Rh1–C12_Å": 2.0, "bonded": "Rh to 5 Rh; C to 1 Rh (×7)"}, "top": {"eV_against_the_top_on_the_structures_mesh": 0.0, "parting_Rh1–C12_Å": 2.52, "bonded": "Rh to 5 Rh; C to 1 Rh (×7)"}, "after": {"eV_against_the_top_on_the_structures_mesh": -0.29, "parting_Rh1–C12_Å": 3.29, "bonded": "Rh to 5 Rh; C to 1 Rh (×6); C to 2 Rh"}}, "at_the_top": {"bonds_to_the_slab_Å": {"Rh1–Rh(s)": [2.64, 2.64, 2.67, 2.68, 2.74], "C2–Rh(s)": [2.18], "C4–Rh(s)": [2.16], "C6–Rh(s)": [2.2], "C8–Rh(s)": [2.2], "C10–Rh(s)": [2.15], "C12–Rh(s)": [1.86], "C14–Rh(s)": [2.01]}, "own_bonds_Å": {"C2–C4": 1.49, "C4–C6": 1.43, "C6–C8": 1.46, "C2–C10": 1.49, "C8–C10": 1.43, "Rh1–C12": 2.52, "C12–O13": 1.17, "Rh1–C14": 1.96, "C14–O15": 1.18}, "bader_charge_e": -0.47, "bader_charges_e": {"Rh1": 0.2, "C2": -0.12, "C4": -0.09, "C6": -0.08, "C8": -0.08, "C10": -0.09, "C12": 0.88, "O13": -1.1, "C14": 0.81, "O15": -1.09}, "work_function_eV": {"clean": 5.14, "with_it": 5.07}, "d_band_centre_of_the_bonded_atoms_when_clean_eV": -1.72, "largest_move_of_a_slab_atom_Å": 0.22, "wavenumbers_cm-1": "144i 30 47 77 107 114 128 152 166 190 209 311 338 342 353 366 370 417 419 562 574 739 755 763 774 817 867 898 902 981 1009 1027 1037 1166 1228 1303 1325 1361 1777 1903 2607 3084 3086 3099 3110", "structure_Å": "Rh1 0.00 0.00 0.90; C2 2.40 0.57 1.67; H3 1.46 0.38 2.26; C4 3.50 -0.41 1.90; H5 3.29 -1.43 2.23; C6 4.72 0.30 2.14; H7 5.62 -0.13 2.58; C8 4.43 1.73 2.14; H9 5.10 2.47 2.58; C10 3.03 1.91 1.90; H11 2.44 2.77 2.22; C12 -1.85 1.41 1.87; O13 -1.65 1.76 2.96; C14 -0.63 -1.68 1.68; O15 -0.36 -2.37 2.60; Rh(s) 0.36 -1.24 -1.41; Rh(s) -0.19 1.44 -1.42; Rh(s) 2.18 0.53 -0.50; Rh(s) -2.36 1.01 0.12; Rh(s) -1.86 -1.73 0.09; Rh(s) 4.61 -0.38 0.05; Rh(s) 4.06 2.31 0.05"}}, "notes": ["Whatever has over nine atoms other than H is in a wider cell than the rest. Each energy is taken against its own cell's clean slab."], "doubts": ["Some of these results are doubtful; see the notes after them."], "notes_on_the_results": {"doubts": ["RhCp(CO)2* is 0.55 eV higher in rev-vdW-DF2 in the lowest pose found with no bond past the usual limit.", "RhCp(CO)* has a ring that lies on the slab, and holds its Rh by only one carbon, so it's well on the way to splitting.", "On PET-MAD the molecule broke as it landed in 20 of 112 tries, so it probably also has a faster way to split than this one."]}, "run_times": ["a search for a fragment's poses with the learned potential PET-MAD (135 atoms): 2,460 s on 16 vCPUs (AMD EPYC).", "a search for a step's saddles with the learned potential PET-MAD, 2 runs (135 atoms): 1,213 to 2,345 s each on 16 vCPUs (AMD EPYC, Intel Xeon).", "rev-vdW-DF2 search for a saddle and its ends in our DFT code, with the learned potential PET-MAD choosing the steps, 4 runs (135 atoms): 2,735 to 19,315 s each on 16 vCPUs (AMD EPYC, Intel Xeon).", "rev-vdW-DF2 relaxation of a slab in our DFT code (120 atoms): 124 s on 16 vCPUs (AMD EPYC).", "rev-vdW-DF2 single point on a slab in our DFT code, with a search for lower electronic states, 3 runs (120 to 135 atoms): 351 to 1,699 s each on 16 vCPUs (Intel Xeon).", "r²SCAN+rVV10 single point on a slab in our DFT code, with a search for lower electronic states, 2 runs (120 to 135 atoms): 295 to 564 s each on 16 vCPUs (AMD EPYC, Intel Xeon).", "optB88-vdW single point on a slab in our DFT code, with a search for lower electronic states, 2 runs (120 to 135 atoms): 85 to 110 s each on 16 vCPUs (AMD EPYC).", "RPBE single point on a slab in our DFT code, with a search for lower electronic states, 2 runs (120 to 135 atoms): 105 to 174 s each on 16 vCPUs (Intel Xeon).", "searches for saddles and their ends with a learned potential, and not DFT (135 atoms): 43 s on one shared H100.", "rev-vdW-DF2 force constants of an adsorbate by finite differences in our DFT code, 3 runs (135 atoms): 1,714 to 2,753 s each on 16 vCPUs (AMD EPYC, Intel Xeon)."]}